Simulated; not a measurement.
{"formula": "PbMnGe2Cl8", "space_group": "P-1", "property": "refractive index and optical absorption", "method": {"name": "r²SCAN+U+rVV10 by independent particles, moved to HSE06's gap, without excitons, local fields, phonons or spin–orbit coupling", "program": "dft", "known_error": "We have no test on magnets, and in our tests on 54 other crystals with direct gaps over 1.2 eV, it missed the refractive index measured below the gap by 3% on average."}, "notes": ["In a magnet one shift for all transitions is crude, and those within an ion's own shell, which colour many such crystals, are missing. Local fields would lower the index and the absorption most for light polarised perpendicular to its layers. In our tests on four layered semiconductors, that index less the one within the layers was 0.2 to 0.6 too high, so a large birefringence may be half the real one, and a small one many times too small or of the wrong sign. If p, d or f levels of Pb form a band edge, spin–orbit coupling mixes them, which can brighten a weak or forbidden transition, though not one that parity forbids, and can shrink the spread between polarisations.", "Spin–orbit coupling, which is left out, narrows the band gap by an estimated 0.54 eV, and may move the onsets by as much.", "The onsets share the error of HSE06's gap. In our tests on 44 magnetic insulators of 3d metals, HSE06 missed the measured gap, mostly an edge of absorption, by 0.7 eV on average, and was usually too wide.", "The remaining notes are on the crystal's structure and ground state.", "In our tests on five chlorides and bromides, the gap in r²SCAN with a U was up to 1.5 eV too narrow.", "With spin–orbit coupling a gap in r²SCAN+U+rVV10 is usually too narrow, so it needn't be nearer the real one than the gap without.", "r²SCAN+U+rVV10 can choose the wrong magnetic order, or give one to a crystal that really has none."], "structure": {"cell": {"a": 5.918, "b": 6.668, "c": 8.189, "alpha": 91.29, "beta": 91.77, "gamma": 92.4}, "sites": [["Pb", "1a", 0, 0, 0], ["Mn", "1b", 0, 0, 0.5], ["Ge", "2i", 0.4791, 0.5551, 0.2658], ["Cl", "2i", 0.2103, 0.1831, 0.2883], ["Cl", "2i", 0.2287, 0.682, 0.4569], ["Cl", "2i", 0.287, 0.1134, 0.7325], ["Cl", "2i", 0.2633, 0.6453, 0.0329]], "relaxed_in": "r²SCAN+U+rVV10 (U = 1.7 eV on Mn)", "starting_structure": "a calculated one from the Alexandria database"}, "values": {"refractive_index_at_long_wavelengths": 2.02, "electronic_permittivity": 4.08, "refractive_index_at_589_nm": 2.09, "refractive_index_at_589_nm_by_polarisation": {"at 30° from a": 2.05, "at 45° from b": 2.1, "at 41° from c": 2.12}, "birefringence_at_long_wavelengths": 0.061, "birefringence_at_589_nm": 0.068, "abbe_number": 20, "onset_of_direct_absorption_at_1_per_μm_eV": 4.18, "onset_above_band_gap_eV": 0.07, "onset_of_direct_absorption_at_10_per_μm_eV": 4.44, "direct_absorption_at_589_nm_per_μm": 0, "efficiency_of_an_ideal_solar_cell_0.5_μm_thick_by_direct_absorption_percent": 0.0}, "ground_state": {"method": "r²SCAN+U+rVV10", "program": "dft", "energy_above_hull_meV_per_atom": 59, "magnetic_order": "antiferromagnetic"}, "notes_on_the_results": {"notes": ["Every transition is moved up by 0.62 eV, which makes the least direct gap 4.17 eV, as in HSE06. The band gap in HSE06 is 4.12 eV, and without phonons nothing is absorbed between the two.", "The transition across r²SCAN+U+rVV10's least direct gap is weak: its Kane energy 2|p|²/m is 0.44 eV, as a mean over polarisations. The first transition at that point whose mean Kane energy is 1 eV or more lies 0.74 eV higher.", "Some polarisation reaches 1 per μm at 4.17 eV, and at 4.35 eV all of them do, a spread of 0.19 eV. The first polarisation lies at 42° from b and the last at 26° from c, 69° apart.", "Up to 11 eV, the mean ε₂, smoothed by 0.1 eV, has a peak of 6.1 at 6.3 eV."]}, "run_times": {"this_property": ["HSE06 single point with band energies (24 atoms, 12 k-points, bands at 9 k-points, spin-polarised): 62 s on 32 vCPUs (Intel Xeon).", "r²SCAN+U+rVV10 single point with independent-particle optics (24 atoms, 60 k-points, 239 bands, k·p interpolation between the k-points, spin-polarised): 4.2 min on 16 vCPUs (Intel Xeon).", "r²SCAN+U+rVV10 single point with independent-particle optics (24 atoms, 60 k-points, 1 k-point for the optics, 67 empty bands, spin-polarised): 75 s on 16 vCPUs (Intel Xeon).", "Together these used 2.0 vCPU-hours."]}}